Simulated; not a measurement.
{"step": "Al(iPr-amd)Cl* → AlCl* + iPr-amd*", "abbreviations": {"iPr-amd": "N,N'-diisopropylacetamidinate, C8H17N2"}, "face": "η₂-CuAl(001)", "about": "Part of a network of reactions for the thermal atomic layer deposition of CuAl on itself. The slab was cut from the crystal at rev-vdW-DF2's lattice (a = 12.064, b = 4.085, c = 6.914 Å), and is 11.3 Å thick, with its lowest 70% of atoms held and Al and Cu outermost. That cell is monoclinic, with β = 124.9°. In rev-vdW-DF2 it had the lowest surface energy of 43 endings of 6 low-index faces that aren't polar, each in its smallest cell, at chemical potentials midway between those of the film's equilibria with its two neighbouring solids. In rev-vdW-DF2's tests of this slab with Cl, CO and an adatom, a finer k-mesh than the energies' moved an energy of adsorption by up to 0.02 eV (1.6%), a wider cell (where the site was the same) by 0.01 eV (1.1%), and more held layers by 0.05 eV (3.6%), where the percentages are of those energies' mean size. The film is taken to be this form of the crystal, though it may grow in another, or be amorphous.", "method": "Plane-wave PAW DFT in our DFT code. rev-vdW-DF2 made the structures and vibrations, from starts that learned potentials proposed, and r²SCAN+rVV10, optB88-vdW and RPBE are single points on those structures. optB88-vdW is close kin to rev-vdW-DF2, so their agreement shows little, and RPBE has no dispersion, so it binds large fragments too weakly. A star marks what is adsorbed. Each fragment is alone in its cell on a clean face, where a film that grows is crowded and rough. Energies are electronic, with no zero-point energy unless they say so. The slab is Al72Cu66, with its lowest 96 atoms held, in a cell of 1.48 nm² by 30 Å, with a dipole correction. Its k-mesh is 2×2 shifted for structures and 3×3 shifted for energies, which are extrapolated from a Gaussian smearing of 0.2 eV. Each energy had a search for lower electronic states. rev-vdW-DF2's also tested for a magnet, and the other methods have spin only where it found one. Wavenumbers are with the slab held still, so by the reduced mass the stretch of a bond to one of its atoms is too low, by up to about half where that atom is much the lighter. Reactants and products are each at their lowest found, and apart, from runs that aren't among those timed here. Atoms count as bonded within 1.22 times the sum of their covalent radii plus 0.1 Å, and hollows of different stacking aren't told apart.", "search": "The learned potential PET-MAD began 32 scans, and refined the lowest, which it also tried at 24 other places. Another learned potential climbed from 32 copies of the lowest tops. DFT tried 3 of the lowest paths, and a lower one may exist. Moves between sites and conformers are taken to be faster than the step. One calculator jumped between all these structures, which is the likely cause of any warning on its trajectory's energy.", "known_errors": ["Against 15 barriers of small molecules on Ru, Rh, Ir and NiAl, derived from measurements (three are those of functionals that match molecular beams, one of them RPBE), the mean absolute error was 0.41 eV (46% of the mean size) in rev-vdW-DF2, 0.50 (55%) in r²SCAN+rVV10, 0.35 (39%) in optB88-vdW and 0.16 (18%) in RPBE. On average rev-vdW-DF2 put the 7 from the gas 0.56 eV (77%) too low, the 5 splittings on the surface 0.29 eV (31%) too low and the 3 recombinations 0.28 eV (22%) too high. In rev-vdW-DF2, 29 differences between them of over 0.2 eV (0.87 on average) were 58% off, and 86% had the right sign. So rev-vdW-DF2 missed our pass mark (0.2 eV and 25%, with differences under 50% off and 85% right in sign). RPBE met it. Trends between faces are barely tested. No measured case had a halogen, a precursor or a large ligand, or was on Mo or a silicide.", "In all 26 whole reactions that were checked against tabulated enthalpies (of metal halides, carbonyls and RuO₄), all four methods put the way from the gaseous precursor to the film too far uphill, by a mean 1.6 to 1.9 eV a molecule (47% to 57% of the mean size). Their spread doesn't show this error, and how it's shared among the steps is unknown.", "A random 162 steps were searched again on PET-MAD alone, about three times as hard and from another seed. In rev-vdW-DF2 its top was over 0.1 eV lower (about 14% of a typical barrier) in 24, and that much higher in 11. Only 10 of the lower ones were converged saddles that lead to the products, and those were at most 0.5 eV lower.", "As a test of the program alone, VASP made r²SCAN+rVV10 single points on the same structures for 1099 steps of smaller fragments without spin. Its barriers differed from our DFT code's by a mean 0.004 eV (0.6% of their mean size), and by at most 0.03."], "outcome": "The top is a saddle that was converged on DFT's forces, with a negative curvature along its mode. DFT relaxations from its two sides gave the structures before and after it. Those could stop at 0.05 eV/Å, so either may be a shelf and no true minimum. It's the highest point of a path of several stages, not all of which DFT followed. The reactants are still whole on both sides of this saddle, so it only changes how they're bound. A further search went on from there towards the products, and its top lies 0.13 eV lower in rev-vdW-DF2.", "top_above_the_reactants_eV": {"rev-vdW-DF2": 1.43, "r²SCAN+rVV10": 1.53, "optB88-vdW": 1.5, "RPBE": 1.16, "range": "0.37 eV, 26% of their mean size (0.10 eV without RPBE)"}, "reaction_energy_eV": {"rev-vdW-DF2": 0.4, "r²SCAN+rVV10": 0.59, "optB88-vdW": 0.42, "RPBE": -0.02, "range": "0.61 eV, 171% of their mean size (0.19 eV without RPBE)", "signs": "too near zero to tell"}, "rates": {"about": "By transition-state theory, at kT/h over the highest in free energy of the top and the two sides, with no tunnelling, diffusion or count of equivalent paths. Where two fragments meet, a constant is per site, and is to be multiplied by both coverages. The adsorbate's atoms vibrate harmonically on a rigid slab, with imaginary modes and those under 50 cm⁻¹ raised to that, which understates the entropy of what is loosely bound.", "°C": [200, 300, 400], "forward": {"rev-vdW-DF2_zero_point_change_to_the_top_eV": 0.01, "rev-vdW-DF2_prefactor_over_the_top_at_300_°C_per_s": "1.5e+14", "log10_rate_constant_per_s": {"rev-vdW-DF2": [-1.2, 1.5, 3.4], "r²SCAN+rVV10": [-2.2, 0.7, 2.7], "optB88-vdW": [-2.0, 0.9, 2.9], "RPBE": [1.6, 3.9, 5.5], "range": [3.8, 3.2, 2.8], "range_without_RPBE": [1.0, 0.8, 0.7]}}, "backward": {"rev-vdW-DF2_zero_point_change_to_the_top_eV": -0.01, "rev-vdW-DF2_prefactor_over_the_top_at_300_°C_per_s": "2.2e+12", "log10_rate_constant_per_s": {"rev-vdW-DF2": [1.5, 3.4, 4.7], "r²SCAN+rVV10": [2.4, 4.2, 5.4], "optB88-vdW": [1.0, 3.0, 4.4], "RPBE": [-0.2, 2.0, 3.5], "range": [2.6, 2.2, 1.9], "range_without_RPBE": [1.4, 1.2, 1.0]}}}, "in_rev-vdW-DF2": {"apart": {"Al(iPr-amd)Cl*": "Al to 2 Al and 1 Cu; C to 1 Al; N to 1 Al (×2)", "AlCl*": "Al to 3 Al and 2 Cu; Cl to 1 Al", "iPr-amd*": "N to 1 Al (×2)"}, "along_the_path": {"before": {"eV_against_the_top_on_the_structures_mesh": -0.74, "parting_Al1–N18_Å": 2.03, "bonded": "Al to 2 Al and 1 Cu; N to 1 Al"}, "top": {"eV_against_the_top_on_the_structures_mesh": 0.0, "parting_Al1–N18_Å": 2.04, "bonded": "Al to 3 Al and 1 Cu; N to 1 Al (×2)"}, "after": {"eV_against_the_top_on_the_structures_mesh": -0.05, "parting_Al1–N18_Å": 2.07, "bonded": "Al to 2 Al and 1 Cu; N to 1 Al (×2)"}}, "at_the_top": {"bonds_to_the_slab_Å": {"Al1–Cu(s)": [2.27], "Al1–Al(s)": [2.97, 3.0, 3.17], "N7–Al(s)": [2.17], "N18–Al(s)": [2.17]}, "own_bonds_Å": {"Al1–C6": 2.53, "C2–C6": 1.5, "C6–N7": 1.34, "N7–C8": 1.49, "C8–C10": 1.53, "C8–C14": 1.52, "Al1–N18": 2.04, "C6–N18": 1.39, "N18–C19": 1.51, "C19–C21": 1.53, "C19–C25": 1.53, "Al1–Cl29": 2.16}, "bader_charge_e": -0.19, "bader_charges_e": {"Al1": 1.74, "C2": 0.01, "C6": 0.88, "N7": -1.3, "C8": 0.33, "C10": 0.01, "C14": 0.0, "N18": -1.44, "C19": 0.29, "C21": 0.02, "C25": -0.0, "Cl29": -0.83}, "work_function_eV": {"clean": 4.1, "with_it": 3.38}, "d_band_centre_of_the_bonded_atoms_when_clean_eV": -3.42, "largest_move_of_a_slab_atom_Å": 0.47, "wavenumbers_cm-1": "71i 41 52 57 78 82 98 109 121 129 133 145 171 179 200 201 208 227 241 262 276 308 332 391 413 430 467 485 491 521 569 658 753 799 859 899 907 909 928 935 982 997 1023 1097 1113 1115 1124 1151 1160 1262 1299 1304 1338 1344 1350 1351 1365 1372 1381 1397 1420 1424 1425 1431 1437 1438 1444 1449 1454 1457 2857 2919 2925 2925 2942 2947 2965 2984 2987 2998 3003 3010 3013 3017 3028 3033 3123", "structure_Å": "Al1 0.00 0.00 2.02; C2 0.85 -2.82 4.32; H3 -0.02 -3.45 4.47; H4 0.83 -2.03 5.09; H5 1.75 -3.43 4.48; C6 0.85 -2.19 2.96; N7 1.96 -1.67 2.42; C8 3.15 -1.58 3.32; H9 2.80 -1.54 4.36; C10 4.07 -2.79 3.15; H11 4.47 -2.83 2.12; H12 4.91 -2.73 3.85; H13 3.54 -3.74 3.32; C14 3.89 -0.27 3.05; H15 3.22 0.59 3.16; H16 4.33 -0.26 2.04; H17 4.72 -0.17 3.76; N18 -0.34 -2.00 2.26; C19 -1.67 -2.51 2.76; H20 -2.34 -2.24 1.92; C21 -2.22 -1.77 3.99; H22 -2.28 -0.69 3.82; H23 -3.25 -2.14 4.16; H24 -1.64 -1.95 4.90; C25 -1.76 -4.03 2.89; H26 -1.08 -4.54 2.18; H27 -2.79 -4.34 2.67; H28 -1.53 -4.40 3.90; Cl29 0.25 0.88 3.98; Al(s) 2.28 -1.36 0.30; Cu(s) 0.40 0.18 -0.20; Al(s) -0.28 -2.25 0.10; Al(s) -1.65 1.60 0.09"}}, "notes": ["Whatever has over nine atoms other than H is in a wider cell than the rest. Each energy is taken against its own cell's clean slab."], "run_times": ["a search for a fragment's poses with the learned potential PET-MAD (167 atoms): 1,624 s on 16 vCPUs (AMD EPYC).", "a search for a step's saddles with the learned potential PET-MAD, 2 runs (167 atoms): 1,884 to 4,640 s each on 16 vCPUs (Intel Xeon).", "rev-vdW-DF2 search for a saddle and its ends in our DFT code, with the learned potential PET-MAD choosing the steps, 3 runs (167 atoms): 1,405 to 4,716 s each on 16 vCPUs (AMD EPYC, Intel Xeon).", "rev-vdW-DF2 relaxation of a slab in our DFT code (138 atoms): 83 s on 16 vCPUs (AMD EPYC).", "rev-vdW-DF2 single point on a slab in our DFT code, with a search for lower electronic states, 3 runs (138 to 167 atoms): 58 to 2,270 s each on 16 vCPUs (AMD EPYC, Intel Xeon).", "r²SCAN+rVV10 single point on a slab in our DFT code, with a search for lower electronic states, 2 runs (138 to 167 atoms): 311 to 391 s each on 16 vCPUs (AMD EPYC).", "optB88-vdW single point on a slab in our DFT code, with a search for lower electronic states, 2 runs (138 to 167 atoms): 102 to 238 s each on 16 vCPUs (AMD EPYC, Intel Xeon).", "RPBE single point on a slab in our DFT code, with a search for lower electronic states, 2 runs (138 to 167 atoms): 166 to 187 s each on 16 vCPUs (Intel Xeon).", "searches for saddles and their ends with a learned potential, and not DFT (167 atoms): 14 s on one shared H100.", "rev-vdW-DF2 force constants of an adsorbate by finite differences in our DFT code, 5 runs (167 atoms): 1,152 to 3,154 s each on 16 vCPUs (AMD EPYC, Intel Xeon)."]}